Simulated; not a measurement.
{"formula": "Ba4SrCa4", "space_group": "I4/mmm", "property": "surface energy and work function", "of": {"face": "(1 0 1)", "termination": "2 Ca, with Ba at 0.09 Å beneath it as cut"}, "method": {"name": "r²SCAN on a slab", "program": "dft", "known_error": "In our r²SCAN tests on four faces of Fe and Ni, work functions were 0.25 to 1.0 eV too low, and Fe's mean surface energy matched measurement; other magnets' are untested."}, "notes": ["The slab was started in the crystal's magnetic order, and no other was tried at the face.", "The surface stress is rough: in our test on one face of a metal, it went from 0.8 to 1.9 N/m with the mesh and the thickness.", "The cut breaks 8.9 Ba–Ca (4.24 to 4.25 Å), 5.6 Ba–Ba (4.41 to 4.46 Å), 4.5 Sr–Ca (4.22 Å) and 2.2 Ca–Ca (4.09 Å) bonds per nm², for the two new faces together.", "The slab is bare and stoichiometric. A learned potential (PET-OMat) chose its cut and starting positions, from which r²SCAN relaxed it. A reconstruction may have been missed, and no other thickness was tried."], "caution": "Some of these results are doubtful; see the notes after them.", "values": {"surface_energy_J_per_m2": 0.4, "work_function_eV": 2.55, "tensile_surface_stress_averaged_over_directions_N_per_m": 0.1, "outer_atoms_move_out_from_slab_middle_A": {"Ca": -0.35}}, "structure": {"cell": {"a": 12.674, "c": 6.176}, "sites": [["Ba", "8i", 0.3244, 0, 0], ["Sr", "2a", 0, 0, 0], ["Ca", "8h", 0.339, 0.339, 0]], "relaxed_in": "r²SCAN", "starting_structure": "a calculated one from the Alexandria database", "slab": {"atoms": 18, "thickness_A": 11.1, "surface_cell": {"a": 9.49, "b": 9.49, "gamma": 96.3}}}, "ground_state": {"method": "r²SCAN", "program": "dft", "energy_above_hull_meV_per_atom": 45, "magnetic_order": "antiferromagnetic"}, "notes_on_the_results": {"notes": ["Another cut of this face, which the learned potential puts about as low or lower, wasn't calculated to the end or failed a check.", "The remaining notes are on the crystal's structure and ground state.", "Only some starts reach its moments, and DFT often gives such a metal moments that the real one lacks, so this one's may not be real.", "In its magnetic order, a distortion strains the crystal by up to 0.3% and shifts atoms by up to 0.01 Å, which is averaged out in the structure that is given."]}, "run_times": {"this_property": ["The learned potential PET-OMat, first guess at the structure, which DFT may not use (18 atoms): 8 s on 4 vCPUs (AMD EPYC).", "The learned potential PET-OMat, screening and relaxations of candidate slabs, 4 runs (at most 96 atoms): from 27 s (1 face) to 4.1 min (13 faces) on 16 vCPUs, summing to 6.0 min.", "r²SCAN relaxation in a fixed cell, 5 runs (spin-polarised, cell with vacuum): from 2.5 min (36 atoms, 12 k-points, 4 steps) to 15 min (36 atoms, 9 k-points, 7 steps) on 16 vCPUs, summing to 40 min.", "r²SCAN single point, 9 runs (spin-polarised): from 2.0 min (18 atoms, 6×6×6 k-mesh) to 14 min (36 atoms, 20 k-points, cell with vacuum) on 16 vCPUs, summing to 63 min.", "Together these used 29 vCPU-hours.", "These runs were for 5 cuts of its faces together."]}}